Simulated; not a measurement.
{"formula": "AlF3", "space_group": "R-3c", "property": "a dopant's or impurity's charge states, levels and formation energy", "of": {"defect": "Pt on Al's site"}, "series": ["Guests on Al's site in AlF3 (R-3c)", "Pt on Al's site in different crystals"], "results": {"r²SCAN": {"method": {"name": "r²SCAN supercell at one k-point, searched from several starting structures in PBEsol, corrected for its size, and set against HSE06's band edges", "program": "VASP 6.6.1 for the supercells and the alignment of the band edges, and our DFT code for the host's permittivities, gap in HSE06 and competing phases, with our own scripts for the search, the relaxations and the size correction", "known_error": "As it's run here, against 33 measured levels of 4d and 5d metals on a site (21 in Si or Ge), this method was 0.18 eV off on average, or 14% of the gap (35% at worst), and mostly too high, where guessing mid-gap is 26% off. Any that it didn't find in the gap (5) count as at its edge. That passed our mark. The tests of the method as it's run here weren't blind: the calculation, and our rules for which values count, were refined after results on those cases had been seen, though nothing was fitted to them. Formation energies were checked only for 8 interstitial 3d metals in Si, and were 0.43 eV (16%) from measured ones on average, and mostly too low.", "formation_energies": "They are VASP's, and aren't shifted to our DFT code's, since no repeat in that code gave one. Only one of the host's elements is set by our DFT code's formation energy of the host. VASP's PAW files here are lighter, and on 247 binary compounds such files' formation energies differed from our DFT code's by 2% on average, but by up to 0.6 eV an ion in oxides."}, "values": {"stable_charges": null, "transition_levels": null, "formation_energy_with_fermi_level_at_valence_band_top_eV": null, "formation_energy_with_fermi_level_in_mid_gap_eV": null}}, "HSE06": {"method": {"name": "HSE06 supercell at one k-point, with the atoms relaxed from where r²SCAN left them after a search in PBEsol, and also from where the other hybrid did, and corrected for its size", "program": "Our DFT code, after the semilocal runs in VASP 6.6.1, with our own scripts for the search, the relaxations and the size correction", "known_error": "As it's run here, against 33 measured levels of 4d and 5d metals on a site (21 in Si or Ge), this method was 0.12 eV off on average, or 10% of the gap (32% at worst), and mostly too high, where guessing mid-gap is 26% off. Any that it didn't find in the gap (6) count as at its edge. That passed our mark. The tests of the method as it's run here weren't blind: the calculation, and our rules for which values count, were refined after results on those cases had been seen, though nothing was fitted to them."}, "values": {"stable_charges": null, "transition_levels": null}}, "DD-RSH-CAM": {"method": {"name": "DD-RSH-CAM supercell at one k-point, with the atoms relaxed from where r²SCAN left them after a search in PBEsol, and also from where the other hybrid did, and corrected for its size", "program": "Our DFT code, after the semilocal runs in VASP 6.6.1, with our own scripts for the search, the relaxations and the size correction", "known_error": "As it's run here, against 31 measured levels of 4d and 5d metals on a site (21 in Si or Ge), this method was 0.17 eV off on average, or 13% of the gap (32% at worst), and mostly too high, where guessing mid-gap is 25% off. Any that it didn't find in the gap (6) count as at its edge. That passed our mark. It gave no value for 2 more. The tests of the method as it's run here weren't blind: the calculation, and our rules for which values count, were refined after results on those cases had been seen, though nothing was fitted to them."}, "values": {"stable_charges": null, "transition_levels": null}}}, "agreement": "No functional gave this defect settled charges or levels, so there are none to compare. At a charge of +3 their spins differ, with a net moment of 0 μB in r²SCAN, 2 μB in HSE06 and 2 μB in DD-RSH-CAM.", "explaining_quantities": {"about": "These are for the first supercell, and the charges that came out stable, except those whose energy is only an estimate. Each functional relaxes from the last one's structure, and stops once it's predicted to gain under 8 meV more (16 in r²SCAN, after its first step), so distances may be a few hundredths of an Å off its own minimum, or still the last one's. One k-point can split bonds that should be equal, by as much as 6% for a soft centre in a narrow gap, and so a splitting of that size doesn't show a real distortion. A guest's move off its site may be false too. Orbitals are Kohn–Sham ones at the supercell's one k-point, which misses the band edges, and count from that functional's own valence-band top with no correction for the cell's charge, so they aren't transition levels. The nearest atoms needn't all be bonded.", "host_band_edges_on_r²SCAN's_structure_with_the_mean_potentials_aligned": {"r²SCAN": {"valence_band_top_eV": 0.0, "conduction_band_bottom_eV": 9.08}, "HSE06": {"valence_band_top_eV": -1.18, "conduction_band_bottom_eV": 9.34}}, "r²SCAN": {"moments_and_shares": "within VASP's atomic spheres", "nearest_atoms_of_the_replaced_atom_Å": {"F": [1.8, 1.8, 1.8, 1.8, 1.8, 1.8]}, "by_charge": {"+2": {"is_settled": false, "no_atom_moved_in_this_functional": true, "nearest_atoms_Å": {"F": [1.91, 1.91, 1.91, 1.91, 1.91, 1.91]}, "guest_off_its_site_Å": 0.0, "largest_move_of_a_host_atom_Å": 0.26, "the_cell's_moment_μB": 1, "moment_on_the_guest_μB": 0.4, "highest_filled_orbital": {"eV": 0.06, "percent_on_the_guest": 1}, "lowest_empty_orbital": {"eV": 0.11, "percent_on_the_guest": 44}}, "+1": {"is_settled": false, "nearest_atoms_Å": {"F": [1.94, 1.95, 1.95, 1.95, 1.95, 1.96]}, "guest_off_its_site_Å": 0.01, "largest_move_of_a_host_atom_Å": 0.25, "the_cell's_moment_μB": 0, "highest_filled_orbital": {"eV": 0.68, "percent_on_the_guest": 54}, "lowest_empty_orbital": {"eV": 3.82, "percent_on_the_guest": 63}}, "0": {"is_settled": false, "nearest_atoms_Å": {"F": [1.98, 1.99, 1.99, 1.99, 2.16, 2.16]}, "guest_off_its_site_Å": 0.01, "largest_move_of_a_host_atom_Å": 0.44, "the_cell's_moment_μB": 1, "moment_on_the_guest_μB": 0.72, "highest_filled_orbital": {"eV": 3.5, "percent_on_the_guest": 65}, "lowest_empty_orbital": {"eV": 4.61, "percent_on_the_guest": 68}}, "-1": {"is_settled": false, "nearest_atoms_Å": {"F": [2.14, 2.14, 2.14, 2.14, 2.14, 2.15]}, "guest_off_its_site_Å": 0.0, "largest_move_of_a_host_atom_Å": 0.43, "the_cell's_moment_μB": 2, "moment_on_the_guest_μB": 1.59, "highest_filled_orbital": {"eV": 4.79, "percent_on_the_guest": 72}, "lowest_empty_orbital": {"eV": 7.26, "percent_on_the_guest": 82}}, "-2": {"is_settled": false, "nearest_atoms_Å": {"F": [1.95, 2.08, 2.29, 2.32, 2.55], "Al": [2.42]}, "guest_off_its_site_Å": 1.06, "largest_move_of_a_host_atom_Å": 1.57, "the_cell's_moment_μB": 1, "moment_on_the_guest_μB": 0.8, "highest_filled_orbital": {"eV": 4.8, "percent_on_the_guest": 82}, "lowest_empty_orbital": {"eV": 6.38, "percent_on_the_guest": 84}}, "-3": {"is_settled": false, "nearest_atoms_Å": {"F": [1.98, 2.1, 2.45, 2.61, 2.64], "Al": [2.27]}, "guest_off_its_site_Å": 1.27, "largest_move_of_a_host_atom_Å": 1.76, "the_cell's_moment_μB": 0, "highest_filled_orbital": {"eV": 6.63, "percent_on_the_guest": 90}, "lowest_empty_orbital": {"eV": 9.61, "percent_on_the_guest": 51}}}}, "HSE06": {"moments_and_shares": "Hirshfeld's and Voronoi's, in our DFT code", "nearest_atoms_of_the_replaced_atom_Å": {"F": [1.8, 1.8, 1.8, 1.8, 1.8, 1.8]}, "by_charge": {"+2": {"is_settled": false, "nearest_atoms_Å": {"F": [1.87, 1.87, 1.87, 1.87, 1.87, 1.88]}, "guest_off_its_site_Å": 0.0, "largest_move_of_a_host_atom_Å": 0.25, "the_cell's_moment_μB": 1, "moment_on_the_guest_μB": 0.54, "highest_filled_orbital": {"eV": 0.08, "percent_on_the_guest": 0}, "lowest_empty_orbital": {"eV": 1.45, "percent_on_the_guest": 50}}, "+1": {"is_settled": false, "nearest_atoms_Å": {"F": [1.91, 1.92, 1.92, 1.92, 1.92, 1.92]}, "guest_off_its_site_Å": 0.0, "largest_move_of_a_host_atom_Å": 0.22, "the_cell's_moment_μB": 0, "highest_filled_orbital": {"eV": 0.8, "percent_on_the_guest": 48}, "lowest_empty_orbital": {"eV": 6.03, "percent_on_the_guest": 57}}, "0": {"is_settled": false, "nearest_atoms_Å": {"F": [1.96, 1.96, 1.96, 1.96, 2.13, 2.13]}, "guest_off_its_site_Å": 0.0, "largest_move_of_a_host_atom_Å": 0.41, "the_cell's_moment_μB": 1, "moment_on_the_guest_μB": 0.71, "highest_filled_orbital": {"eV": 3.83, "percent_on_the_guest": 57}, "lowest_empty_orbital": {"eV": 6.91, "percent_on_the_guest": 62}}, "-1": {"is_settled": false, "nearest_atoms_Å": {"F": [2.13, 2.13, 2.12, 2.12, 2.13, 2.13]}, "guest_off_its_site_Å": 0.0, "largest_move_of_a_host_atom_Å": 0.41, "the_cell's_moment_μB": 2, "moment_on_the_guest_μB": 1.56, "highest_filled_orbital": {"eV": 5.09, "percent_on_the_guest": 64}, "lowest_empty_orbital": {"eV": 9.29, "percent_on_the_guest": 73}}, "-2": {"is_settled": false, "nearest_atoms_Å": {"F": [1.93, 2.05, 2.3, 2.31, 2.59], "Al": [2.42]}, "guest_off_its_site_Å": 1.08, "largest_move_of_a_host_atom_Å": 1.53, "the_cell's_moment_μB": 1, "moment_on_the_guest_μB": 0.8, "highest_filled_orbital": {"eV": 5.07, "percent_on_the_guest": 63}, "lowest_empty_orbital": {"eV": 8.29, "percent_on_the_guest": 71}}, "-3": {"is_settled": false, "nearest_atoms_Å": {"F": [1.96, 2.09, 2.43, 2.64, 2.68], "Al": [2.27]}, "guest_off_its_site_Å": 1.29, "largest_move_of_a_host_atom_Å": 1.74, "the_cell's_moment_μB": 0, "highest_filled_orbital": {"eV": 6.99, "percent_on_the_guest": 76}, "lowest_empty_orbital": {"eV": 11.25, "percent_on_the_guest": 20}}}}, "DD-RSH-CAM": {"moments_and_shares": "Hirshfeld's and Voronoi's, in our DFT code", "nearest_atoms_of_the_replaced_atom_Å": {"F": [1.77, 1.77, 1.77, 1.77, 1.77, 1.77]}, "by_charge": {"+3": {"is_settled": false, "nearest_atoms_Å": {"F": [1.81, 1.82, 1.82, 1.82, 1.87, 1.87]}, "guest_off_its_site_Å": 0.0, "largest_move_of_a_host_atom_Å": 0.28, "the_cell's_moment_μB": 2, "moment_on_the_guest_μB": 0.69, "highest_filled_orbital": {"eV": 0.12, "percent_on_the_guest": 0}, "lowest_empty_orbital": {"eV": 6.14, "percent_on_the_guest": 61}}, "+2": {"is_settled": false, "nearest_atoms_Å": {"F": [1.81, 1.82, 1.82, 1.82, 1.85, 1.86]}, "guest_off_its_site_Å": 0.01, "largest_move_of_a_host_atom_Å": 0.29, "the_cell's_moment_μB": 1, "moment_on_the_guest_μB": 0.69, "highest_filled_orbital": {"eV": 0.05, "percent_on_the_guest": 0}, "lowest_empty_orbital": {"eV": 5.96, "percent_on_the_guest": 61}}, "+1": {"is_settled": false, "nearest_atoms_Å": {"F": [1.87, 1.88, 1.88, 1.88, 1.88, 1.89]}, "guest_off_its_site_Å": 0.01, "largest_move_of_a_host_atom_Å": 0.23, "the_cell's_moment_μB": 0, "highest_filled_orbital": {"eV": 0.72, "percent_on_the_guest": 48}, "lowest_empty_orbital": {"eV": 11.39, "percent_on_the_guest": 60}}, "0": {"is_settled": false, "nearest_atoms_Å": {"F": [1.93, 1.93, 1.93, 1.93, 2.1, 2.1]}, "guest_off_its_site_Å": 0.0, "largest_move_of_a_host_atom_Å": 0.43, "the_cell's_moment_μB": 1, "moment_on_the_guest_μB": 0.76, "highest_filled_orbital": {"eV": 4.12, "percent_on_the_guest": 56}, "lowest_empty_orbital": {"eV": 12.31, "percent_on_the_guest": 65}}, "-1": {"is_settled": false, "nearest_atoms_Å": {"F": [2.11, 2.11, 2.11, 2.11, 2.11, 2.11]}, "guest_off_its_site_Å": 0.0, "largest_move_of_a_host_atom_Å": 0.46, "the_cell's_moment_μB": 2, "moment_on_the_guest_μB": 1.64, "highest_filled_orbital": {"eV": 5.32, "percent_on_the_guest": 64}, "lowest_empty_orbital": {"eV": 15.27, "percent_on_the_guest": 75}}, "-3": {"is_settled": false, "nearest_atoms_Å": {"F": [1.95, 2.1, 2.38, 2.62, 2.73], "Al": [2.25]}, "guest_off_its_site_Å": 1.33, "largest_move_of_a_host_atom_Å": 1.9, "the_cell's_moment_μB": 0, "highest_filled_orbital": {"eV": 8.44, "percent_on_the_guest": 73}, "lowest_empty_orbital": {"eV": 16.36, "percent_on_the_guest": 13}}, "-4": {"is_settled": false, "nearest_atoms_Å": {"Al": [2.25], "F": [2.35, 2.43, 2.43, 2.64, 3.0]}, "guest_off_its_site_Å": 1.3, "largest_move_of_a_host_atom_Å": 3.58, "the_cell's_moment_μB": 1, "moment_on_the_guest_μB": 0.81, "highest_filled_orbital": {"eV": 9.35, "percent_on_the_guest": 55}, "lowest_empty_orbital": {"eV": 15.2, "percent_on_the_guest": 65}}}}}, "structure": {"host": {"relaxed_in": "r²SCAN", "relaxed_by": "our DFT code", "cell": {"a": 4.884, "c": 12.484}, "sites": [["Al", "6b", 0, 0, 0], ["F", "18e", 0.4135, 0, 0.25]], "starting_structure": "a measured one from the Crystallography Open Database"}, "defect_in_r²SCAN": {"supercell_vectors_Å": [[-4.884, -8.459, 0.0], [-9.768, 0.0, 0.0], [-4.884, -2.82, -8.323]], "the_16_nearest_atoms_from_the_guest_by_charge_Å": {"+2, not settled": [["F", -0.67, -1.4, -1.11], ["F", -1.55, -0.12, 1.11], ["F", 0.67, 1.41, 1.11], ["F", 0.88, -1.28, 1.11], ["F", 1.55, 0.12, -1.11], ["F", -0.88, 1.29, -1.11], ["F", -2.0, -2.74, 0.97], ["F", 1.37, -3.1, -0.98], ["F", -1.37, 3.11, 0.97], ["F", 2.0, 2.74, -0.98], ["F", -3.37, 0.37, -0.98], ["F", 3.38, -0.36, 0.98], ["Al", -2.51, -1.48, 2.15], ["Al", 0.03, -2.91, -2.15], ["Al", 2.54, -1.43, 2.15], ["Al", -0.02, 2.92, 2.15]], "+1, not settled": [["F", 0.65, 1.45, 1.11], ["F", 0.93, -1.3, 1.11], ["F", 1.59, 0.16, -1.11], ["F", -1.6, -0.17, 1.1], ["F", -0.94, 1.29, -1.12], ["F", -0.67, -1.46, -1.12], ["F", -1.39, 3.12, 0.99], ["F", 2.01, 2.76, -1.0], ["F", 3.39, -0.37, 1.0], ["F", 1.38, -3.12, -1.0], ["F", -2.02, -2.76, 0.99], ["F", -3.4, 0.35, -1.01], ["Al", -0.01, 2.88, 2.13], ["Al", 2.5, -1.44, 2.13], ["Al", 2.49, 1.45, -2.14], ["Al", -2.5, -1.46, 2.13]], "0, not settled": [["F", 0.96, -1.32, 1.12], ["F", 1.62, 0.18, -1.14], ["F", -1.63, -0.17, 1.13], ["F", -0.97, 1.33, -1.13], ["F", 0.77, 1.62, 1.2], ["F", -0.77, -1.62, -1.21], ["F", -1.99, -2.76, 0.99], ["F", 1.98, 2.77, -1.0], ["Al", 2.47, -1.42, 2.11], ["Al", -2.48, -1.43, 2.1], ["Al", 2.48, 1.44, -2.11], ["Al", -2.48, 1.43, -2.12], ["F", 3.41, -0.35, 1.0], ["F", 1.37, -3.15, -1.01], ["F", -3.42, 0.36, -1.01], ["F", -1.38, 3.15, 1.0]], "-1, not settled": [["F", 1.78, 0.13, -1.19], ["F", -1.78, -0.13, 1.19], ["F", -0.77, -1.61, -1.19], ["F", 0.77, 1.61, 1.19], ["F", -1.01, 1.47, -1.19], ["F", 1.01, -1.47, 1.19], ["Al", -2.49, -1.41, 2.11], ["Al", 2.49, 1.41, -2.1], ["Al", -0.03, -2.86, -2.11], ["Al", -2.47, 1.46, -2.11], ["Al", 2.47, -1.46, 2.11], ["Al", 0.03, 2.86, 2.11], ["F", 2.01, 2.77, -1.0], ["F", -2.01, -2.77, 1.0], ["F", 1.39, -3.13, -1.0], ["F", -1.39, 3.13, 1.0]], "-2, not settled": [["F", -1.53, 1.19, 0.12], ["F", 1.73, -1.13, 0.29], ["F", 0.02, -1.34, -1.86], ["F", 1.39, 1.8, 0.42], ["Al", -1.65, -1.19, 1.31], ["F", -0.19, 1.55, -2.02], ["F", -0.28, -1.58, 2.44], ["F", 2.31, 0.41, -1.84], ["F", -1.29, -2.68, 0.31], ["F", -0.27, 1.99, 2.39], ["F", -2.13, 0.17, 2.44], ["F", -3.13, -0.87, 0.27], ["F", -2.77, 0.53, -1.89], ["Al", 0.76, 3.08, 1.35], ["F", -0.66, 3.48, 0.31], ["F", 2.71, 0.24, 2.32]], "-3, not settled": [["F", -0.27, -1.96, -0.01], ["F", 0.18, 2.09, 0.13], ["Al", 1.89, -0.69, 1.05], ["F", -2.39, 0.56, 0.08], ["F", -1.19, -0.81, -2.18], ["F", 1.19, 0.85, -2.2], ["F", 1.67, 0.68, 2.26], ["F", -1.59, -1.12, 2.19], ["F", 3.03, 0.38, 0.07], ["F", 1.05, -1.86, 2.25], ["F", -1.44, 1.96, -2.06], ["Al", -2.97, -0.7, 1.07], ["F", 2.44, -2.19, 0.05], ["F", -2.67, -2.15, 0.04], ["F", 1.02, -2.52, -2.09], ["F", -1.49, 2.36, 2.09]]}}}, "notes": {"on all the methods": ["Charges from +3 to −4 were calculated, in a supercell of 64 atoms whose images lie 9.8 Å apart. There, at one mean-value k-point, away from Γ, VASP relaxed 42 defect structures with PBEsol, and then, with r²SCAN, the best at each charge that the defect held. A relaxation stops, often at its first step in the second functional, once it is predicted to gain under 4 meV more in the first or 8 meV in the second (16 after its first step), and that gain is counted. One that runs out of steps may have up to 50 meV left. The size correction (after Kumagai and Oba) uses a static permittivity of 4.7 to 5.0 by axis.", "Only the nearest neighbours are listed, so longer bonds may be left out.", "Every value leaves out spin–orbit coupling, which in r²SCAN hardly changes the host's gap. It is strong in the 5d shell of Pt, so any level or spin that involves that shell is less sure.", "The host was relaxed with its symmetry kept. On a coarser k-mesh that both codes took, VASP's gap with the supercell's PAW files differs from our DFT code's in HSE06 by −0.041 eV (−0.4%), and in DD-RSH-CAM by −0.172 eV (−1.1%). The conduction-band bottom is set by our DFT code's gap, so depths below it from VASP's cells would change by as much against VASP's own.", "DD-RSH-CAM's share of exact exchange comes from the electronic permittivity in r²SCAN, and wasn't made self-consistent. Fitted to the screening in the random-phase approximation on r²SCAN's bands, its inverse range is 1.55 Å⁻¹.", "The search can miss a lower structure. In the quickest 59 settled defects of a random sample, twelve further random starting structures at each charge that they held lowered the least energy at some Fermi level by over 0.1 eV in 8, in r²SCAN's first supercell, and by up to 1.3 eV (26% of that gap). This record's search had no such random structures.", "To scale any error here, 0.1 eV is 0.95% of this crystal's gap in HSE06. The tests and other runs of ours that the methods' notes cite mostly used earlier builds of the programs."], "on r²SCAN": ["The band edges are HSE06's, by our DFT code, 10.5 eV apart, with the top placed by VASP. Aligned by the mean electrostatic potential, HSE06's valence-band top lies 1.18 eV below r²SCAN's, and its conduction-band bottom 0.26 eV above r²SCAN's, whose gap is 9.08 eV with the supercell's settings. Unless it is said below, a deep level stays put while those edges move, so its depth changes by that edge's shift.", "The defect's levels aren't settled, since at a charge of +3 and −1 a run didn't finish or didn't settle.", "The study goes on without counting those runs of the defect, so none of the numbers below is settled. As the Fermi level rises through the gap, the defect's charge goes from +2 to +1, then 0, then −1, then −2, then −3. (+2/+1) lies 0.44 eV above the valence-band top and 10.08 eV below the conduction-band bottom. (+1/0) lies 4.54 eV above the valence-band top and 5.98 eV below the conduction-band bottom. (0/−1) lies 6.32 eV above the valence-band top and 4.19 eV below the conduction-band bottom. (−1/−2) lies 9.10 eV above the valence-band top and 1.41 eV below the conduction-band bottom. (−2/−3) lies 9.48 eV above the valence-band top and 1.03 eV below the conduction-band bottom.", "At a charge of +1, it has 6 F at 1.95 Å, where Al had 6 F at 1.80 Å. At a charge of 0, with one unpaired electron and 74% of the atoms' spin on one Pt, it has 6 F at 1.98 to 2.16 Å, where Al had 6 F at 1.80 Å. At a charge of +2, with one unpaired electron and 41% of the atoms' spin on one Pt, it has 6 F at 1.91 Å, where Al had 6 F at 1.80 Å. At a charge of −1, with two unpaired electrons and 81% of the atoms' spin on one Pt, it has 6 F at 2.14 Å, where Al had 6 F at 1.80 Å. At a charge of −2, with one unpaired electron and 85% of the atoms' spin on one Pt, it has 4 F at 1.95 to 2.32 Å, where Al had 6 F at 1.80 Å (of which 2 F are now 2.55 to 2.98 Å away), and lies 1.1 Å off the site, and one F atom has moved 1.6 Å off its site.", "Formation energy, not settled: 1.55 eV with the Fermi level in mid-gap (−3.43 eV at the valence-band top and −5.09 eV at the conduction-band bottom), under the conditions of growth that favour the defect most, with chemical potentials, counted from the elements at 0 K, of 0.00 eV for Pt and −10.08 eV for Al, in equilibrium with elemental Pt and solid PtF₄ from the Materials Project. Where the energy is below zero, the defect would form until it had moved the Fermi level.", "At a charge of +1 the defect can capture an electron from the conduction-band bottom, which frees 5.98 eV. Its luminescence isn't settled, since the run at a charge of 0 with the atoms held didn't finish.", "At a charge of +3, −1 and −4 at least one starting structure didn't settle, or moved atoms too far out for this cell, and is left out. Where Pt has a partly filled d or f shell, its levels are less sure, since r²SCAN misplaces such a shell. At a charge of +3 a state with two unpaired electrons lay lowest in PBEsol, but had some of its charge in a band. So the one that was kept, with no unpaired electrons, may be an excited state, and that charge more stable than it seems. The search stops at a charge of −4, though the defect may have room for more electrons. So a level may be missing, and the formation energy too high where the Fermi level is high. Runs beyond it were made, but some didn't settle or moved atoms too far out for this cell.", "The chemical potentials rest on energies at 0 K in r²SCAN, by our DFT code, of the elements, the host and any competing phases, each relaxed within its symmetry and searched for lower magnetic states in small cells. Those phases were picked from lists of known and predicted crystals by earlier calculations and learned potentials' estimates, so one may have been missed. Unmeasured cells that seem to be only the host with a little of the guest weren't counted."], "on HSE06": ["The defect's levels aren't settled, since at a charge of +3 and −1 a run didn't finish or didn't settle. The study goes on without counting those runs of the defect, so none of the numbers below is settled.", "Our DFT code then relaxed the perfect cell and 13 of the defect's structures in HSE06, on the same lattice. The perfect cell's atoms moved by up to 0.01 Å, which gained 0.02 eV, and the defect's structures were given the same moves beforehand. The valence-band top and the gap of 10.54 eV are HSE06's by our DFT code for the crystal's own cell, whose atoms were relaxed likewise, but on a k-mesh and with its symmetry kept. That widened the gap by 0.03 eV.", "At each structure's end our DFT code searched for a lower electronic state, with the net spin free. The atoms were held in that search, so it can miss a state that is lower only once they have moved. For the states that count it found none more than 0.03 eV lower.", "At a charge of +3 the defect was also relaxed from the structure and spin that it has in DD-RSH-CAM, which gave the state that counts, whose gain on relaxing is from there. At a charge of −4 the defect was also relaxed from the structure and spin that it has in DD-RSH-CAM, which gave no clearly lower state that it holds tightly. At a charge of −2 the defect was also relaxed from the structure and spin that it has in DD-RSH-CAM, which gave no clearly lower state that it holds tightly. At a charge of −3 the defect was also relaxed from the structure and spin that it has in DD-RSH-CAM, which gave no clearly lower state that it holds tightly.", "As the Fermi level rises through the gap, the defect's charge goes from +2 to +1, then 0, then −1, then −2, then −3. (+2/+1) lies 0.02 eV above the valence-band top and 10.52 eV below the conduction-band bottom. (+1/0) lies 4.50 eV above the valence-band top and 6.05 eV below the conduction-band bottom. (0/−1) lies 6.30 eV above the valence-band top and 4.25 eV below the conduction-band bottom. (−1/−2) lies 9.22 eV above the valence-band top and 1.32 eV below the conduction-band bottom. (−2/−3) lies 9.41 eV above the valence-band top and 1.14 eV below the conduction-band bottom.", "Counting from the valence-band top, the study from r²SCAN's energies, in HSE06's gap of 10.52 eV on r²SCAN's structure, has (+2/+1) at 0.44 eV; (+1/0) at 4.54 eV; (0/−1) at 6.32 eV; (−1/−2) at 9.10 eV; (−2/−3) at 9.48 eV.", "At a charge of +1, it has 6 F at 1.92 Å, where Al had 6 F at 1.80 Å. At a charge of +2, with one unpaired electron and 55% of the atoms' spin on one Pt, it has 6 F at 1.87 Å, where Al had 6 F at 1.80 Å. At a charge of 0, with one unpaired electron and 72% of the atoms' spin on one Pt, it has 6 F at 1.96 to 2.13 Å, where Al had 6 F at 1.80 Å. At a charge of −1, with two unpaired electrons and 78% of the atoms' spin on one Pt, it has 6 F at 2.13 Å, where Al had 6 F at 1.80 Å. At a charge of −2, with one unpaired electron and 80% of the atoms' spin on one Pt, it has 4 F at 1.93 to 2.31 Å, where Al had 6 F at 1.80 Å (of which 2 F are now 2.59 to 3.00 Å away), and lies 1.1 Å off the site, and one F atom has moved 1.5 Å off its site.", "The defect's own relaxation in HSE06 gained 0.18 eV at +3, 0.15 eV at +2, 0.07 eV at +1, 0.05 eV at 0, 0.01 eV at −1, 0.02 eV at −2, 0.02 eV at −3 and 0.02 eV at −4.", "At a charge of +1 the defect can capture an electron from the conduction-band bottom, which frees 6.05 eV. Its luminescence isn't settled, since its levels aren't, so these numbers are only for information. The atoms then move, by 1.9 amu^½ Å in mass-weighted distance, and give 2.15 eV to phonons, so the emission peaks at 3.90 eV. Of that relaxation, 0.67 eV is the correction for the cell's size, mostly for the ions' polarisation beyond it. The motion and its forces are only those within the cell. By the forces that set off that motion, the phonons' mean energy is 80 meV, and so the Huang–Rhys factor is 27. That makes the band 0.98 eV wide at half its height in the cold, and 1.02 eV at 300 K. The two states' parabolas cross 1.8 eV up, which is the classical barrier to capture without light. Any error in HSE06's gap passes into these energies.", "At a charge of +3, −1 and −4 at least one starting structure didn't settle, or moved atoms too far out for this cell, and is left out. Where Pt has a partly filled d or f shell, its levels are less sure, since its starting structures and spins come from semilocal functionals, and a hybrid too can misplace such a shell. That near the valence-band top, and at so high a charge, (+2/+1) may not lie in the gap at all, given the error of the correction for the cell's size. The search stops at a charge of −4, though the defect may have room for more electrons. So a level may be missing where the Fermi level is high. Runs beyond it were made, but some didn't settle or moved atoms too far out for this cell."], "on DD-RSH-CAM": ["The defect's levels aren't settled, since at a charge of +3 and −1 a run didn't finish or didn't settle. The study goes on without counting those runs of the defect, so none of the numbers below is settled.", "Our DFT code then relaxed the perfect cell and eleven of the defect's structures in DD-RSH-CAM, on the same lattice. The perfect cell's atoms moved by up to 0.14 Å, which gained 0.98 eV, and the defect's structures were given the same moves beforehand. The valence-band top and the gap of 15.53 eV are DD-RSH-CAM's by our DFT code for the crystal's own cell, whose atoms were relaxed likewise, but on a k-mesh and with its symmetry kept. That widened the gap by 0.12 eV. DD-RSH-CAM's share of exact exchange falls from 100% at short range to 51% at long range, which is the inverse of the crystal's electronic permittivity, and is half way between at 0.3 Å.", "At each structure's end our DFT code searched for a lower electronic state, with the net spin free. The atoms were held in that search, so it can miss a state that is lower only once they have moved. For the states that count it found none more than 0.03 eV lower.", "At a charge of −2 the defect was also relaxed from the structure and spin that it has in HSE06, which gave no clearly lower state that it holds tightly. At a charge of −3 the defect was also relaxed from the structure and spin that it has in HSE06, which gave no clearly lower state that it holds tightly.", "As the Fermi level rises through the gap, the defect's charge goes from +3 to +2, then +1, then 0, then −1, then −3, then −4. (+3/+2) lies 2.04 eV above the valence-band top and 13.48 eV below the conduction-band bottom. (+2/+1) lies 2.08 eV above the valence-band top and 13.45 eV below the conduction-band bottom. (+1/0) lies 7.25 eV above the valence-band top and 8.28 eV below the conduction-band bottom. (0/−1) lies 9.17 eV above the valence-band top and 6.35 eV below the conduction-band bottom. (−1/−3) lies 13.25 eV above the valence-band top and 2.27 eV below the conduction-band bottom. It takes more than one electron at once (negative U), and there the charge −2 lies 0.15 eV higher. (−3/−4) lies 14.55 eV above the valence-band top and 0.98 eV below the conduction-band bottom.", "Counting from the valence-band top, the study from r²SCAN's energies, in HSE06's gap of 10.5 eV, has (+2/+1) at 0.44 eV; (+1/0) at 4.54 eV; (0/−1) at 6.32 eV; (−1/−2) at 9.10 eV; (−2/−3) at 9.48 eV. That puts (+2/+1) 10.08 eV, (+1/0) 5.98 eV, (0/−1) 4.19 eV, (−1/−2) 1.41 eV and (−2/−3) 1.03 eV below HSE06's conduction-band bottom.", "At a charge of +1, it has 6 F at 1.88 Å, where Al had 6 F at 1.77 Å. At a charge of +2, with one unpaired electron and 68% of the atoms' spin on one Pt, it has 6 F at 1.81 to 1.86 Å, where Al had 6 F at 1.77 Å. At a charge of 0, with one unpaired electron and 76% of the atoms' spin on one Pt, it has 6 F at 1.93 to 2.10 Å, where Al had 6 F at 1.77 Å. At a charge of +3, with two unpaired electrons and 81% of the atoms' spin on one F and one Pt, it has 6 F at 1.81 to 1.87 Å, where Al had 6 F at 1.77 Å. At a charge of −1, with two unpaired electrons and 82% of the atoms' spin on one Pt, it has 6 F at 2.11 Å, where Al had 6 F at 1.77 Å.", "The defect's own relaxation in DD-RSH-CAM gained 2.09 eV at +3, 0.29 eV at +2, 0.12 eV at +1, 0.10 eV at 0, 0.13 eV at −1, 0.33 eV at −2, 0.27 eV at −3 and 0.41 eV at −4.", "At a charge of +1 the defect can capture an electron from the conduction-band bottom, which frees 8.28 eV. Its luminescence isn't settled, since its levels aren't, so these numbers are only for information. The atoms then move, by 2.0 amu^½ Å in mass-weighted distance, and give 2.54 eV to phonons, so the emission peaks at 5.74 eV. Of that relaxation, 0.70 eV is the correction for the cell's size, mostly for the ions' polarisation beyond it. The motion and its forces are only those within the cell. By the forces that set off that motion, the phonons' mean energy is 95 meV, and so the Huang–Rhys factor is 27. That makes the band 1.16 eV wide at half its height in the cold, and 1.19 eV at 300 K. The two states' parabolas cross 3.2 eV up, which is the classical barrier to capture without light. Any error in DD-RSH-CAM's gap passes into these energies.", "At a charge of +3, −1 and −4 at least one starting structure didn't settle, or moved atoms too far out for this cell, and is left out. Where Pt has a partly filled d or f shell, its levels are less sure, since its starting structures and spins come from semilocal functionals, and a hybrid too can misplace such a shell. The search stops at a charge of −4, though the defect may have room for more electrons. So a level may be missing where the Fermi level is high. Runs beyond it were made, but some didn't settle or moved atoms too far out for this cell.", "No charge more positive than +3 was calculated, though it may reach one, so a level may be missing, and the formation energy too high."]}, "run_times": ["HSE06 single point, with a search for lower states, in our DFT code, 2 runs (64 atoms): 109 to 486 s each on 8 vCPUs (AMD EPYC, Intel Xeon).", "HSE06 relaxation, with a search for lower states, in our DFT code, 15 runs (64 atoms): 71 to 1,927 s each on 8 vCPUs (AMD EPYC, Intel Xeon).", "HSE06 band edges of the host in our DFT code (8 atoms): 6 s on 16 vCPUs (AMD EPYC).", "HSE06 relaxation of the host's own cell in our DFT code (8 atoms): 19 s on 8 vCPUs (AMD EPYC).", "HSE06 band edges of the host in our DFT code (8 atoms): 10 s on 8 vCPUs (AMD EPYC).", "DD-RSH-CAM single point, with a search for lower states, in our DFT code, 2 runs (64 atoms): 190 to 1,641 s each on 8 vCPUs (AMD EPYC, Intel Xeon).", "DD-RSH-CAM relaxation, with a search for lower states, in our DFT code, 13 runs (64 atoms): 182 to 18,201 s each on 8 vCPUs (AMD EPYC, Intel Xeon).", "DD-RSH-CAM band edges of the host in our DFT code (8 atoms): 11 s on 16 vCPUs (AMD EPYC).", "DD-RSH-CAM relaxation of the host's own cell in our DFT code (8 atoms): 32 s on 8 vCPUs (AMD EPYC).", "DD-RSH-CAM band edges of the host in our DFT code (8 atoms): 18 s on 8 vCPUs (AMD EPYC)."]}